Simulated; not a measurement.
{"fragment": "Ir(cod)Cp", "formula": "IrC13H17", "covered_by": "O*, 14 in the cell, or 7.7 a nm²", "abbreviations": {"cod": "1,5-cyclooctadiene, C8H12", "Cp": "cyclopentadienyl, C5H5"}, "face": "Ir(211)", "about": "Part of a network of reactions for the thermal atomic layer deposition of Ir on itself. The slab was cut from the crystal at rev-vdW-DF2's lattice (a = 3.859 Å), and is 8.5 Å thick, with its lowest 50% of atoms held. It has (111) terraces three atoms wide, between (100) steps. In rev-vdW-DF2's tests of this slab with Cl, CO and an adatom, a finer k-mesh than the energies' moved an energy of adsorption by up to 0.008 eV (0.4%), a wider cell (where the site was the same) by 0.009 eV (0.5%), and more held layers by 0.02 eV (1.2%), where the percentages are of those energies' mean size.", "method": "Plane-wave PAW DFT in our DFT code. rev-vdW-DF2 made the structures and vibrations, from starts that learned potentials proposed, and r²SCAN+rVV10, optB88-vdW and RPBE are single points on those structures. optB88-vdW is close kin to rev-vdW-DF2, so their agreement shows little. RPBE has no dispersion, so it binds large fragments too weakly, to the slab and to each other. A star marks what is adsorbed. Energies are electronic, with no zero-point energy unless they say so. PET-MAD ran with D3 dispersion. The slab is Ir120, with its lowest 60 atoms held, in a cell of 1.82 nm² by 30 Å, with a dipole correction. Its k-mesh is 2×2 shifted for structures and 2×2 shifted for energies, which are extrapolated from a Gaussian smearing of 0.2 eV. Each energy had a search for lower electronic states. rev-vdW-DF2's also tested for a magnet, and the other methods have spin only where it found one. In a bond or a structure the slab's atoms are marked (s) and the layer's (l), and z is from the slab's highest atom under the layer alone. Atoms count as bonded within 1.22 times the sum of their covalent radii plus 0.1 Å, and hollows of different stacking aren't told apart. Wavenumbers are with the slab held still, so by the reduced mass the stretch of a bond to one of its atoms is too low, by up to about half where that atom is much the lighter. The layer is held still too, so the stretch of a heavy atom's bond to one of its light atoms can be several times too low. The layer's copies are spectators, and whatever the equation names is added to them. Every structure has that same count, which stay whole on the slab but are arranged anew, and its energy is taken against the layer alone, as its own search arranged it, which needn't be the lowest way. What is added can squeeze the spectators into the rest of a small cell, which can cost more than on a wide face at this coverage. Only a metal atom that is added, bare or in a complex, may bond to spectators, and not if one of its ligands is their like. Any other bond to one counts as another species, and so as another step. Whether such a layer would form, or last at a process's temperature, isn't tested here.", "the_layer_alone_in_rev-vdW-DF2": {"copies_by_their_bonds": {"O to 2 Ir": 10, "O to 3 Ir": 4}}, "known_errors": ["Against 9 binding energies of H, O and small molecules on Ru, Rh and Ir, derived from measurements, the mean absolute error was 0.33 eV (29% of the mean size) in rev-vdW-DF2, 0.49 (43%) in r²SCAN+rVV10, 0.33 (29%) in optB88-vdW and 0.29 (25%) in RPBE. In rev-vdW-DF2, all of them were too strong. RPBE's error is mostly that of NH₃ and two alkanes, which it binds too weakly or not at all. In rev-vdW-DF2, 7 differences between them of over 0.2 eV (0.61 on average) were 25% off, and 100% had the right sign. So rev-vdW-DF2 missed our pass mark (0.2 eV and 25%, with differences under 50% off and 85% right in sign). Trends between faces are barely tested. No measured case had a halogen, a precursor or a large ligand, or was on Mo or a compound.", "In all 26 whole reactions that were checked against tabulated enthalpies (of metal halides, carbonyls and RuO₄), all four methods put the way from the gaseous precursor to the film too far uphill, by a mean 1.6 to 1.9 eV a molecule (47% to 57% of the mean size). Their spread doesn't show this error, and how it's shared among the steps is unknown.", "That check is of clean faces. Among spectators only two values were checked, water's binding among O on Ru and CO's barrier to burning among O on Rh (with 0.44 of a layer, against the measured 0.5), and the mean absolute error was 0.18 eV (20% of the mean size) in rev-vdW-DF2, 0.33 (37%) in r²SCAN+rVV10, 0.18 (21%) in optB88-vdW and 0.27 (30%) in RPBE. These are too few for a pass.", "A lower arrangement may exist. A fragment that is no step's reactant has seldom had such a start.", "Of 161 random states and tops on covered faces, a search twice as long from another seed found one lower by over 0.1 eV for 29 (18%), by 1.12 eV at most, and only a higher one for 25. It found one for 1 of the 2 that had none.", "In 14 random cases with no spin in the narrower cells, VASP's r²SCAN+rVV10 gave the saddles' heights over their two ends within 0.008 eV of this program's on average (1.0% of their mean size), and 0.04 eV at worst."], "search": "The learned potential PET-MAD relaxed 56 starts, and then 32 changes to the lowest. The starts brought the free molecule down onto the layer or into a hole in it, or took its poses from the clean face, so a lower form may lie behind a barrier. One more had DFT's state on the clean face, held while the spectators settled. Another learned potential relaxed the lowest again. DFT relaxed 5 of the proposed structures.", "reaction": "Ir(cod)Cp(g) → Ir(cod)(Cp)*", "its_energy_eV": {"covered": {"rev-vdW-DF2": -1.97, "r²SCAN+rVV10": -2.35, "optB88-vdW": -2.2, "RPBE": -0.12, "range": "2.23 eV, 134% of their mean size (0.38 eV without RPBE)", "signs": "agree"}, "clean": {"rev-vdW-DF2": -4.24, "r²SCAN+rVV10": -4.94, "optB88-vdW": -4.05, "RPBE": -0.86}}, "rise_from_the_clean_face_eV": {"rev-vdW-DF2": 2.27, "r²SCAN+rVV10": 2.59, "optB88-vdW": 1.85, "RPBE": 0.73, "range": "1.86 eV, 100% of their mean size (0.74 eV without RPBE)", "signs": "agree"}, "in_rev-vdW-DF2": {"bonded": "C to 1 Ir", "bonded_on_the_clean_face": "Ir to 5 Ir; C to 1 Ir (×5)", "bonds_to_the_slab_Å": {"C28–Ir(s)": [2.26]}, "own_bonds_Å": {"Ir1–C2": 2.15, "Ir1–C4": 2.15, "C2–C4": 1.42, "C4–C6": 1.51, "C6–C9": 1.54, "Ir1–C12": 2.16, "C9–C12": 1.52, "Ir1–C14": 2.14, "C12–C14": 1.43, "C14–C16": 1.51, "C2–C19": 1.52, "C16–C19": 1.54, "Ir1–C22": 2.28, "Ir1–C24": 2.27, "C22–C24": 1.43, "Ir1–C26": 2.21, "C24–C26": 1.42, "Ir1–C28": 2.4, "C26–C28": 1.49, "Ir1–C30": 2.22, "C22–C30": 1.42, "C28–C30": 1.49}, "bader_charge_e": 0.7, "bader_charges_e": {"Ir1": 0.57, "C2": -0.1, "C4": -0.07, "C6": 0.06, "C9": 0.05, "C12": -0.08, "C14": -0.09, "C16": 0.05, "C19": 0.05, "C22": -0.03, "C24": -0.04, "C26": -0.12, "C28": -0.15, "C30": -0.11}, "work_function_eV": {"the_layer_alone": 6.82, "with_it": 5.08}, "wavenumbers_cm-1": "26 32 37 57 63 70 101 137 168 178 183 247 249 300 307 313 350 380 392 469 479 506 546 558 584 677 685 753 774 796 796 819 823 825 842 860 863 879 884 897 916 960 967 974 977 986 994 998 1040 1047 1058 1075 1080 1147 1161 1168 1199 1210 1215 1224 1255 1280 1286 1314 1318 1344 1346 1358 1377 1411 1412 1422 1435 1441 1445 1464 2908 2909 2914 2947 2960 2963 2986 2997 3008 3014 3016 3028 3035 3116 3121 3142 3153", "to_the_nearest_spectators_Å": ["H29–O(l) 2.21", "H3–O(l) 2.32", "H17–O(l) 2.47"], "structure_Å": "Ir1 0.00 0.00 3.60; C2 -1.90 0.79 4.20; H3 -2.25 1.44 3.39; C4 -0.89 1.33 5.04; H5 -0.56 2.35 4.82; C6 -0.59 0.87 6.45; H7 0.39 1.28 6.74; H8 -1.33 1.29 7.15; C9 -0.55 -0.67 6.57; H10 -1.55 -1.06 6.81; H11 0.10 -0.95 7.41; C12 -0.04 -1.33 5.30; H13 0.94 -1.80 5.38; C14 -0.91 -1.81 4.28; H15 -0.55 -2.64 3.66; C16 -2.42 -1.70 4.35; H17 -2.82 -2.01 3.37; H18 -2.82 -2.41 5.09; C19 -2.90 -0.26 4.66; H20 -3.85 -0.08 4.13; H21 -3.11 -0.14 5.73; C22 2.24 -0.01 3.19; H23 2.99 -0.39 3.88; C24 1.77 1.34 3.13; H25 2.10 2.16 3.76; C26 0.80 1.42 2.10; H27 0.24 2.32 1.82; C28 0.79 0.15 1.33; H29 -0.21 -0.21 1.03; C30 1.56 -0.77 2.21; H31 1.69 -1.83 2.03; Ir(s) 1.56 0.32 -0.78; O(l) -2.39 -0.48 1.31; O(l) -3.00 2.17 1.32; O(l) -1.98 -3.18 1.36"}, "notes": ["Ir(cod)(Cp)* is bound differently on the clean face (Ir to 5 Ir; C to 1 Ir (×5)), so the two faces' values are of unlike states."], "doubts": ["Some of these results are doubtful; see the notes after them."], "notes_on_the_results": {"doubts": ["Ir(cod)(Cp)* on the clean face has a ring that lies on the slab, and holds its Ir by only one carbon, so it's well on the way to splitting."]}, "run_times": ["a search for a fragment's layers with the learned potential PET-MAD (158 atoms): 4,424 s on 16 vCPUs (AMD EPYC).", "anneals by molecular dynamics, and relaxations with a learned potential, and not DFT (134 atoms): 85 s on one shared H100.", "relaxations with a learned potential, and not DFT, 2 runs (134 to 165 atoms): 1 to 2 s each on one shared H100.", "rev-vdW-DF2 relaxation of a slab in our DFT code, 9 runs (134 to 165 atoms): 183 to 2,777 s each on 16 vCPUs (AMD EPYC, Intel Xeon).", "rev-vdW-DF2 single point on a slab in our DFT code, with a search for lower electronic states, 4 runs (134 to 165 atoms): 190 to 1,810 s each on 16 vCPUs (AMD EPYC, Intel Xeon).", "a search for a fragment's poses with the learned potential PET-MAD (151 atoms): 768 s on 16 vCPUs (AMD EPYC).", "a search for a fragment's poses among spectators with the learned potential PET-MAD (165 atoms): 1,190 s on 16 vCPUs (Intel Xeon).", "a search for spectators' places around a held fragment with the learned potential PET-MAD (165 atoms): 453 s on 16 vCPUs (Intel Xeon).", "r²SCAN+rVV10 single point on a slab in our DFT code, with a search for lower electronic states, 2 runs (134 to 165 atoms): 558 to 1,019 s each on 16 vCPUs (Intel Xeon).", "optB88-vdW single point on a slab in our DFT code, with a search for lower electronic states, 2 runs (134 to 165 atoms): 206 to 224 s each on 16 vCPUs (AMD EPYC).", "RPBE single point on a slab in our DFT code, with a search for lower electronic states, 2 runs (134 to 165 atoms): 102 to 120 s each on 16 vCPUs (Intel Xeon).", "rev-vdW-DF2 force constants of an adsorbate by finite differences in our DFT code, 6 runs (165 atoms): 1,768 to 6,588 s each on 16 vCPUs (AMD EPYC, Intel Xeon)."]}